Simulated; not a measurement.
{"formula": "CrSbSe3", "space_group": "P2_1/m", "property": "band gap", "method": {"name": "HSE06, without phonons or spin–orbit coupling, but for the values that name the coupling", "program": "dft", "known_error": "In our tests on 44 magnetic insulators of 3d metals, HSE06 missed the measured gap, mostly an edge of absorption, by 0.7 eV on average, and was usually too wide."}, "notes": ["The least direct gap is taken within one spin.", "HSE06's band edges were sought on its k-mesh, at points where the ground state's bands lie at or near their edges, and where its own levels pointed to a narrower gap. So a place that symmetry doesn't fix is usually taken from those bands, and is only rough.", "HSE06 can open a false gap in a magnetic chalcogenide, pnictide or intermetallic compound of V, Cr, Fe, Co or Ni that is really a metal, or make a real gap far too wide: in one of our tests three times the measured one.", "That is with the moments along c, and is only an estimate, since a magnet's band edges may be other states in the two methods.", "Coordinates of k are in the reciprocal axes of the conventional cell.", "The remaining notes are on the crystal's structure and ground state.", "r²SCAN+rVV10 can choose the wrong magnetic order, or give one to a crystal that really has none."], "caution": "The crystal's structure or ground state is in some doubt; see the notes after the results.", "values": {"band_gap_eV": 0.42, "gap_type": "between opposite spins", "valence_top_at": "zone-boundary point k = (0.5, 0, 0)", "conduction_bottom_at": "near k = (0, 0.29, 0.5)", "least_direct_gap_eV": 0.63, "least_direct_gap_at": "near k = (0.23, 0, 0.17)", "band_gap_with_spin_orbit_eV": 0.4}, "measured": ["Measured on CrSbSe3 (Pnma): band gap 0.7 eV (polycrystal, resistivity against temperature)."], "structure": {"cell": {"a": 6.75, "b": 3.789, "c": 9.477, "beta": 90.03}, "sites": [["Cr", "2e", 0.0733, 0.25, 0.3312], ["Sb", "2e", 0.4179, 0.25, 0.6987], ["Se", "2e", 0.0713, 0.25, 0.8242], ["Se", "2e", 0.3858, 0.25, 0.1601], ["Se", "2e", 0.7942, 0.25, 0.5121]], "relaxed_in": "r²SCAN+rVV10", "starting_structure": "a calculated one from the Alexandria database"}, "ground_state": {"method": "r²SCAN+rVV10", "program": "dft", "energy_above_hull_meV_per_atom": 46, "band_gap_eV": 0.12, "band_gap_with_spin_orbit_eV": 0.11, "magnetic_order": "ferromagnetic", "kind_of_order_is_decided_in_this_method": false}, "notes_on_the_results": {"notes": ["The valence top is in the minority spin, and the conduction bottom in the other.", "The gap with spin–orbit coupling is HSE06's, less the 0.02 eV that the coupling takes from the gap in r²SCAN+rVV10 on this structure.", "The coupling changes the ground state's gap by at most a third, and on average narrows its direct gaps by under a third of the least one, so the bands are taken not to be inverted by it.", "The remaining notes are on the crystal's structure and ground state.", "The crystal lies 46 meV per atom above another structure of this formula, one from the Materials Project in space group Pnma.", "The magnetic order is undecided, since the lowest states are too close to rank with confidence.", "The gap depends on the order: in r²SCAN+rVV10 and on the same k-points, another state, with opposed spins and no net moment, has a gap that is 0.22 eV wider.", "Calculated moments can open a gap as narrow as this crystal's in one that is really a metal, as r²SCAN's do in TaSe₂, though a real gap may also be wider."]}, "run_times": {"this_property": ["HSE06 single point with band energies, 4 runs (10 atoms, 30 k-points, spin-polarised): from 41 s (bands at 11 k-points) to 46 s (bands at 10 k-points) on 16 vCPUs (AMD EPYC), summing to 2.9 min.", "PBEsol+U single point, 6 runs (10 atoms, 18 k-points, spin-polarised): 8 to 13 s each on 4 vCPUs, summing to 59 s.", "PBEsol+U search for the lowest filling of the orbitals (10 atoms, 18 k-points, spin-polarised, light settings): 9 s on 4 vCPUs (Intel Xeon).", "Together these used 51 vCPU-minutes."]}}